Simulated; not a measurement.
{"formula": "Ni3Sn", "space_group": "Pmmn", "property": "orbital make-up of the electronic states", "method": {"name": "r²SCAN, with Löwdin's projections of the states", "program": "our DFT code", "known_error": "In our tests on 61 crystals, our DFT code and VASP agreed within 0.05 eV on a centre and 1 point on a share nine times in ten, but another choice of orbitals often changes a share by 10 to 60% of itself, and typically moves a centre by 0.1 eV, or by 0.3 for an early metal's d and 0.7 for a metal's p."}, "notes": ["Our DFT code projects the states on free atoms' orbitals, made orthogonal by Löwdin's method, and our own script averages over energy, so counts and shares are approximate.", "A shell's centre is the mean energy of the middle 80% of its filled states, over all its element's atoms, and its marks are the means around their 10% and 90% points. Its count includes its share of the bonds, so a formally empty shell has one too.", "Energies are from the Fermi level, and states are counted down to −12 eV, or −17 for Sn 5s and Sn 5p. A shell may have gaps between its marks, so its centre is a mean and needn't be a level. Weight in a distant band can pull a mark far out, and the centre too.", "Densities of states are of both spins, and are converged to about 5%, except beside narrow peaks and in dips. Those at the Fermi level are averaged over about 0.1 eV, so beside a steep edge they take in its tail.", "The rest of the states lies in shells that aren't named, such as most elements' outer s, or in no orbital, as between the atoms. Most metals' empty p shells aren't projected on, so their neighbours' counts and shares take in part of that weight.", "These states are calculated without spin–orbit coupling, which would split Sn 5p.", "The remaining notes are on the crystal's structure and ground state.", "A real form can lie above another if it is made at high pressure or temperature. DFT can also misrank two forms, as r²SCAN puts rutile above anatase, and hcp Co above bcc."], "caution": "The crystal's structure or ground state is in some doubt; see the notes after the results.", "structure": {"origin_choice": 2, "cell": {"a": 4.226, "b": 5.278, "c": 4.495}, "sites": [["Ni", "2a", 0.25, 0.25, 0.1957], ["Ni", "4e", 0.25, 0.5022, 0.6688], ["Sn", "2b", 0.25, 0.75, 0.1705]], "relaxed_in": "r²SCAN", "starting_structure": "a calculated one from the Materials Project"}, "values": {"filled_shells": {"Ni 3d": {"electrons_per_atom": 8.9, "centre_eV": -1.78, "lower_mark_eV": -3.5, "upper_mark_eV": -0.5}, "Sn 5s": {"electrons_per_atom": 1.4, "centre_eV": -8.78, "lower_mark_eV": -10.6, "upper_mark_eV": -4.5}, "Sn 5p": {"electrons_per_atom": 3.1, "centre_eV": -4.42, "lower_mark_eV": -6.9, "upper_mark_eV": -1.8}}, "states_at_the_fermi_level_per_eV_per_atom": 0.57, "mean_states_per_eV_per_atom_in_ranges_from_the_fermi_level": {"−1.5 to 0 eV": 2.08, "−0.3 to 0 eV": 0.76, "0 to 0.3 eV": 0.55, "0 to 1.5 eV": 0.44}, "shares_at_the_fermi_level_percent": {"Ni 3d": 81, "Sn 5p": 10, "Sn 5s": 2, "the rest": 7}, "states_at_the_fermi_level_per_eV_per_atom_of_its_element": {"Ni 3d": 0.62, "Sn 5s": 0.04, "Sn 5p": 0.23}}, "ground_state": {"method": "r²SCAN", "program": "our DFT code", "energy_above_hull_meV_per_atom": 14, "magnetic_order": "none"}, "notes_on_the_results": {"notes": ["Within 1.5 eV of the Fermi level the density of states, per eV and atom and averaged over about 0.1 eV, is highest (3.55) at −0.95 eV. It stays above half of that from −1.48 to −0.68 eV. Within 1.5 eV of the Fermi level it is lowest (0.32) at the upper end of that range.", "The remaining notes are on the crystal's structure and ground state.", "Another structure of this formula, a measured one (COD 9014799) in space group Pm-3m, lies 9 meV per atom below the crystal."]}, "run_times": {"this_property": ["Our DFT code, r²SCAN single point with density of states (8 atoms, 504 k-points, 3,120-point k-mesh for the density of states): 27 s on 16 vCPUs (AMD EPYC)."]}}